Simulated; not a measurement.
{"formula": "Li2GeO3", "space_group": "Cmc2_1", "property": "electronic permittivity and Born charges", "method": {"name": "HSE06 perturbation theory, with the ions held, on the structure from r²SCAN", "program": "dft", "known_error": "In our tests of HSE06 on 19 crystals without moments, the electronic permittivity was typically 2% from the measured one, and at worst 35% too low."}, "notes": ["The indices and the reflectance, at normal incidence, hold well below the gap and above the vibrations, and the polarisability is by Clausius and Mossotti's relation. A single permittivity is a mean over directions, and the single index and the reflectance follow from the mean electronic permittivity. The principal indices are listed lowest first, and the birefringence is their spread.", "Tensors have x along a and y in the plane of a and b, and a Born tensor is that of the atom at its site's listed position, with a row for each direction of the field. An element's sites are numbered in the structure's order.", "The structure's stability wasn't tested in HSE06.", "The remaining notes are on the crystal's structure and ground state.", "The gap in r²SCAN is typically 20 to 30% too narrow, by our tests."], "caution": "The crystal's structure or ground state is in some doubt; see the notes after the results.", "values": {"electronic_permittivity": 2.77, "refractive_index": 1.67, "principal_refractive_indices": [1.654, 1.656, 1.686], "birefringence": 0.032, "reflectance_below_the_gap": 0.062, "electronic_polarisability_Å3_per_formula_unit": 5.62, "electronic_permittivity_tensor": [[2.74, 0, 0], [0, 2.74, 0], [0, 0, 2.84]], "born_charges_e": [{"site": "Li", "mean": 1.05, "tensor": [[1.07, 0.13, -0.06], [-0.08, 1.03, 0.05], [0.04, -0.03, 1.03]]}, {"site": "Ge", "mean": 3.07, "tensor": [[2.79, 0, 0], [0, 3.04, 0.27], [0, -0.32, 3.37]]}, {"site": "O1", "mean": -1.85, "tensor": [[-1.2, 0, 0], [0, -1.93, -0.5], [0, -0.56, -2.41]]}, {"site": "O2", "mean": -1.65, "tensor": [[-1.86, 0.15, 0.11], [0.3, -1.59, -0.11], [0.07, -0.02, -1.51]]}]}, "measured": ["Measured: refractive index 1.73 (orthorhombic, at 589 nm, single value).", "Measured: refractive index 1.73 (orthorhombic, at 589 nm)."], "structure": {"cell": {"a": 9.583, "b": 5.449, "c": 4.852}, "sites": [["Li", "8b", 0.1755, 0.158, 0], ["Ge", "4a", 0, 0.3209, 0.4912], ["O", "4a", 0, 0.3655, 0.8621], ["O", "8b", 0.1532, 0.1813, 0.3974]], "relaxed_in": "r²SCAN", "starting_structure": "a measured one from the Crystallography Open Database"}, "ground_state": {"method": "r²SCAN", "program": "dft", "energy_above_hull_meV_per_atom": 5, "magnetic_order": "none"}, "notes_on_the_results": {"notes": ["The remaining notes are on the crystal's structure and ground state.", "The crystal lies 5 meV per atom above another structure of this formula, one built by analogy with a form of Li₂SnO₃, in space group C2/c."]}, "run_times": {"this_property": ["HSE06 single point (12 atoms, 3×3×3 k-mesh): 11 s on 16 vCPUs (Intel Xeon).", "HSE06 DFPT permittivity and Born charges with their ground state (12 atoms, 3×3×3 k-mesh, further k-points of its own for the field's response): 37 s on 16 vCPUs (Intel Xeon).", "Together these used 13 vCPU-minutes."]}}